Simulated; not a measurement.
{"formula": "AgGaS2", "space_group": "I-42d", "property": "surface energy and band edges", "of": {"face": "(1 0 2)", "termination": "S, with Ag2Ga2S2 at 0.15 Å beneath it as cut"}, "method": {"name": "r²SCAN on a slab, with HSE06 for the band edges that are marked so", "program": "dft", "known_error": "In our tests on ten faces, ionisation energies were on average 0.4 eV off in HSE06 and 0.8 in r²SCAN, and up to 1.1 and 1.7 too low (MgO), and seven faces' affinities 0.3 and 0.4 eV off on average, and up to 0.9 and 1.2; the surface energy is untested."}, "notes": ["The band edges are the crystal's own, and leave out the face's states in the gap.", "The cut breaks 4.5 Ag–S (2.56 Å) and 4.5 Ga–S (2.29 Å) bonds per nm², for the two new faces together.", "The slab is bare and stoichiometric. A learned potential (PET-OMat) chose its cut and starting positions, from which r²SCAN relaxed it, with its middle held. A reconstruction may have been missed.", "The remaining notes are on the crystal's structure and ground state.", "r²SCAN puts Cu's and Ag's filled d levels too high, so such a compound's gap is typically 0.6 to 1.1 eV too narrow, and can close."], "structure": {"cell": {"a": 5.756, "c": 10.392}, "sites": [["Ag", "4a", 0, 0, 0], ["Ga", "4b", 0, 0, 0.5], ["S", "8d", 0.2893, 0.25, 0.125]], "relaxed_in": "r²SCAN", "starting_structure": "a calculated one from the Materials Project", "slab": {"atoms": 72, "thickness_A": 17.4, "surface_cell": {"a": 5.76, "b": 15.51, "gamma": 90.0}}}, "values": {"surface_energy_J_per_m2": 0.5, "ionisation_energy_eV": 6.06, "electron_affinity_eV": 4.49, "ionisation_energy_hse06_eV": 6.53, "electron_affinity_hse06_eV": 4.28, "gap_at_face_eV": 1.28, "filled_surface_states_above_valence_top_eV": 0.28, "tensile_surface_stress_averaged_over_directions_N_per_m": 0.2, "outer_atoms_move_out_from_slab_middle_A": {"S": 0.34}}, "ground_state": {"method": "r²SCAN", "program": "dft", "energy_above_hull_meV_per_atom": 0, "magnetic_order": "none"}, "notes_on_the_results": {"notes": ["The remaining notes are on the crystal's structure and ground state.", "The crystal's relaxation began in space group Cc with 8 atoms in the primitive cell, and ended within 0.03 Å of the higher symmetry of space group I-42d."]}, "run_times": {"this_property": ["The learned potential PET-OMat, screening and relaxations of candidate slabs, 3 runs (at most 128 atoms): from 64 s (1 face) to 6.3 min (13 faces) on 16 vCPUs (AMD EPYC), summing to 8.9 min.", "r²SCAN relaxation in a fixed cell, 8 runs (cell with vacuum): from 31 s (24 atoms, 9 k-points, 3 steps) to 7.0 min (72 atoms, 6 k-points, 5 steps) on 16 vCPUs, summing to 14 min.", "r²SCAN single point, 11 runs (cell with vacuum): from 12 s (24 atoms, 16 k-points) to 1.8 min (72 atoms, 8 k-points) on 16 vCPUs, summing to 6.4 min.", "r²SCAN single point, 6 runs: from 8 s (8 atoms, 96 k-points) to 20 s (24 atoms, 6 k-points, cell with vacuum) on 4 vCPUs (AMD EPYC), summing to 82 s.", "r²SCAN single point with band energies, 4 runs (cell with vacuum): from 64 s (32 atoms, 16 k-points, bands at 29 k-points) to 8.3 min (72 atoms, 8 k-points, bands at 22 k-points) on 16 vCPUs (AMD EPYC), summing to 12 min.", "r²SCAN single point with band energies, 2 runs (8 atoms, bands at 1 k-point): 4 s (48 k-points) and 8 s (60 k-points) on 4 vCPUs (AMD EPYC).", "HSE06 single point with band energies (8 atoms, 60 k-points, bands at 1 k-point): 43 s on 16 vCPUs (Intel Xeon).", "HSE06 single point, 4 runs (cell with vacuum): from 89 s (24 atoms, 4 k-points) to 8.5 min (48 atoms, 3 k-points) on 16 vCPUs, summing to 15 min.", "Together these used 15 vCPU-hours.", "These runs were for 4 cuts of its faces together."]}}